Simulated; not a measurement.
{"formula": "SrYSi3", "space_group": "Cmcm", "property": "optical response and colour of a metal", "method": {"name": "r²SCAN", "program": "dft", "known_error": "In our tests on 21 metals, its reflectance near 633 nm missed the measured one by 4 percentage points in the median, but by 19 to 28 in copper, TiN and AuAl₂, and in an earlier test by 38 in VN."}, "notes": ["The spectrum is that of independent particles, without local fields or spin–orbit coupling. The free electrons' damping isn't calculated, but taken as 0.1 eV. The transitions between bands are smeared by 0.1 eV, and their lifetimes, which would smooth peaks and dips, are left out.", "A reflectance is a flat surface's at normal incidence, and the colour is that of its mirror reflection in daylight. They and ε are means over polarisations. The film is free-standing and has that mean ε, and the sunlight is AM1.5G. The sphere is far smaller than the wavelength, and a value for a range is a mean over photon energy. The dip is the lowest clear local minimum from 390 to 750 nm, and its place is only rough.", "The lowest plasmon is taken as the first energy at which ε₁ rises through zero with an ε₂ under 2, or under 5 if that zero is sharp. The strongest peak of energy loss can lie far higher. Over 8 eV ε₁ often grazes zero, so the plasmon can be many eV wide, and another zero could have counted. Its energy hasn't been tested against measurement."], "values": {"unscreened_plasma_energy_of_free_electrons_eV": 3.34, "least_unscreened_plasma_energy_over_polarisations_eV": 2.29, "polarisation_of_plasmon_and_onset": "along c", "lowest_plasmon_eV": 14.25, "interband_onset_eV": null, "reflectance_percent": {"450 nm": 38, "550 nm": 35, "633 nm": 46, "650 nm": 49}, "permittivity_at_633_nm": {"ε1": -1.6, "ε2": 9.6}, "dip_in_reflectance": {"wavelength_nm": 510, "reflectance_percent": 32}, "interband_ε2": {"0.5 eV": 36, "0.75 eV": 30, "1 eV": 27, "1.25 eV": 29, "1.5 eV": 24, "2 eV": 9.4, "3 eV": 12, "5 eV": 9.2}, "plasmonic_quality_−ε1/ε2_at_633_nm": 0.17, "colour_CIELAB": {"L*": 67, "a*": 11, "b*": -1, "C*": 11}, "sunlight_absorbed_by_an_opaque_piece_percent": 48, "daylight_through_a_10_nm_film_percent": 45, "width_of_hyperbolic_range_eV": 0.0, "absorption_of_a_small_sphere_in_water_um2_per_um3": {"400 to 700 nm": 17, "700 to 1350 nm": 6.3}, "mean_interband_ε2_from_800_to_2500_nm": 29}, "structure": {"cell": {"a": 4.526, "b": 24.854, "c": 3.93}, "sites": [["Sr", "4c", 0, 0.0729, 0.25], ["Y", "4c", 0, 0.7964, 0.25], ["Si", "4c", 0, 0.3774, 0.25], ["Si", "4c", 0, 0.4746, 0.25], ["Si", "4c", 0, 0.6796, 0.25]], "relaxed_in": "r²SCAN", "starting_structure": "a calculated one from the Alexandria database"}, "ground_state": {"method": "r²SCAN", "program": "dft", "energy_above_hull_meV_per_atom": 35, "magnetic_order": "none"}, "notes_on_the_results": {"notes": ["The free electrons' plasma energy is 3.34 eV (2.3 along a, 2.4 along b and 4.7 along c). The plasmon is given for light polarised along c, where the crystal conducts best. That polarisation's ε₁ first rises through zero at 2.09 eV, but with an ε₂ of 6.8 that is too damped to count as a plasmon. The lowest zero that is sharp, or has little loss, is the plasmon at 14.25 eV.", "Up to 8 eV, the mean ε₂ of the transitions between bands has a local peak of 15 at 3.4 eV. For light polarised along c, the ε₂ of the transitions between bands is already over 1 at 0.3 eV, the lowest energy that is looked at, so no onset is given. A clear window, in which it stays under 1 just above the plasmon, is looked for only where the plasmon lies under 5 eV.", "At 633 nm, by axis, ε is 2.7 + 9.0i along a, −4.6 + 12i along b and −2.9 + 7.5i along c. Depending on the polarisation, it reflects 36% along a, 55% along b and 48% along c, a contrast of 19 points.", "Between 0.5 and 5 eV, a small sphere of it in water absorbs with its most prominent peak at 2.03 eV, where its cross-section for each volume is 21 μm² per μm³ and ε is −1.3 + 6.9i for the polarisation that absorbs most. By 5 eV that cross-section has risen further, to 56. The sphere's plasmon needs ε₁ near −3.5 and a small ε₂.", "From 3.33 eV to 5.20 eV, ε₁ is negative for one polarisation and positive for another, and that is the widest of several such stretches. But to count as hyperbolic it has to be larger in size than ε₂ in both, and no such range is 0.05 eV wide. Within that stretch it comes nearest at 4.17 eV, where ε is 4.1 + 8.6i along a, −6.1 + 12i along b and −4.0 + 12i along c."]}, "run_times": {"this_property": ["r²SCAN single point with independent-particle optics (10 atoms, 288 k-points, 144-point k-mesh for the optics, 118 bands, k·p interpolation between the k-points): 98 s on 4 vCPUs (AMD EPYC)."]}}